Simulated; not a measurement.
{"formula": "PrCo2Si2", "space_group": "I4/mmm", "property": "electric field gradients and quadrupole couplings", "method": {"name": "r²SCAN", "program": "our DFT code", "known_error": "In our tests on 74 crystals, none a known magnet or with a U, 83 quadrupole couplings lay typically 10% from the measured ones, but small ones can be far off, and in four salts with nearly degenerate d orbitals Fe's Mössbauer splittings were mostly 1.6 to 3 times too large."}, "notes": ["The gradients are for atoms at rest. Vzz is the tensor's principal value of largest size. A coupling is the size of eQVzz/h, for the isotope's tabulated quadrupole moment Q (Stone, IAEA, INDC(NDS)-0833, 2021).", "The gradients are those of the magnetic state, whose order, uneven filling of the orbitals or slight distortion can give a site a gradient or an asymmetry that the structure's symmetry forbids. Where it makes a site's atoms differ, the largest is given. An NQR line leaves out the hyperfine field of that order, which would split it.", "In our tests on five metals of lanthanides with 4f in the core, each relaxed in both codes, our DFT code's and VASP's gradients at atoms other than the lanthanide and Pt differed by up to a quarter, and small ones and their asymmetries by more.", "Any hyperfine field from the 4f moments of Pr is left out.", "The remaining notes are on the crystal's structure and ground state.", "Pr is calculated as trivalent, with its 4f electrons held in the core, so their moment and levels are left out. Its PAW file is pslibrary's, regenerated with an added f projector that was set by agreement with VASP.", "r²SCAN can give a metal moments that are too large, or that the real one lacks, and can choose the wrong order."], "caution": "Some of these results are doubtful; see the notes after them.", "values": {"sites": {"Pr": {"Vzz_1e21_V_per_m2": null}, "Co": {"Vzz_1e21_V_per_m2": -3.16, "asymmetry": 0.65, "Vzz_axis": "along c", "isotope": "59Co", "quadrupole_coupling_size_MHz": 32.1, "highest_NQR_line_MHz": 6.57}, "Si": {"Vzz_1e21_V_per_m2": 3.31, "asymmetry": 0.09}}}, "structure": {"cell": {"a": 3.993, "c": 9.862}, "sites": [["Pr", "2a", 0, 0, 0], ["Co", "4d", 0, 0.5, 0.25], ["Si", "4e", 0, 0, 0.3621]], "relaxed_in": "r²SCAN", "starting_structure": "a calculated one from the Materials Project"}, "ground_state": {"method": "r²SCAN", "program": "our DFT code", "energy_above_hull_meV_per_atom": 0, "magnetic_order_without_4f_moments": "antiferromagnetic"}, "notes_on_the_results": {"notes": ["In 10²¹ V/m², Vzz comes out as −5.38 (asymmetry 0.08) at Pr. That isn't given as a value, since the 4f electrons are frozen as a round shell, which leaves out their own gradient.", "By Löwdin's projections, Co's d orbitals hold 7.97 electrons, and dxy + dx²−y² − (dxz + dyz)/2 − dz² is −0.16, with z along the axis of Vzz. These counts move charge from anions to cations, so they compare only between sites with like neighbours, and to about 0.03 electron. A positive imbalance makes Vzz more positive, but uneven p orbitals, which aren't counted, often outweigh it.", "At Si, a coarser mesh of k-points may change the gradient by up to a quarter, or by 0.04 × 10²¹ V/m² where it is small.", "The remaining notes are on the crystal's structure and ground state.", "In its magnetic order, a distortion strains the crystal by up to 1.1%, which is averaged out in the structure that is given."]}, "run_times": {"this_property": ["Our DFT code, r²SCAN single point with electric field gradients, 2 runs (10 atoms, spin-polarised): 71 s (1,152 k-points) and 77 s (2,640 k-points) on 16 vCPUs.", "Our DFT code, r²SCAN single point (10 atoms, 560 k-points, spin-polarised): 48 s on 16 vCPUs (Intel Xeon).", "Together these used 52 vCPU-minutes."]}}